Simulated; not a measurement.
{"formula": "Hf3Co", "space_group": "Imm2", "property": "magnetic ground state among collinear orders", "method": {"name": "r²SCAN", "program": "dft", "known_error": "On metals of V to Ni other than oxides and halides in our tests, it told rightly whether a magnet has a net moment or is an antiferromagnet in 82 of 96, made strong magnets' net moments 14% too large on average, and gave moments to 13 of 22 that have no magnetic order. Its competing phases and elements may have used any of our builds. Put on one zero, their energies agreed within 0.13 meV per atom in nine of ten, but about one magnetic run in fifty ended in another state."}, "notes": ["The moments are spins alone, and a site's is that within a sphere whose radius is about 0.4 of its atom's shortest bond.", "A label such as Hf1 counts that element's sites, in the structure's order.", "The values with spin–orbit coupling rest on a further run, with no atom moved and the spins started along c. All the others leave it out.", "The polarisation is averaged over about 0.1 eV.", "Moments that are too large can reverse the polarisation's sign, as they do in iron.", "r²SCAN puts the magnetic metals Cr, Fe and Co too low in energy beside many of their compounds, so one that has been made can seem unstable, most of all where that element is among its competing phases.", "In our tests r²SCAN made most magnetic metals' net moments too large, a few by over half. A weak moment can be several times too large, and even a large one may not be real."], "caution": "Some of these results are doubtful; see the notes after them.", "structure": {"cell": {"a": 3.13, "b": 9.54, "c": 5.159}, "sites": [["Hf", "2a", 0, 0, 0], ["Hf", "4d", 0, 0.2023, 0.4573], ["Co", "2b", 0, 0.5, 0.1148]], "relaxed_in": "r²SCAN", "starting_structure": "a calculated one from the Alexandria database"}, "values": {"magnetic_order": "ferromagnetic", "kind_of_order_is_decided_in_this_method": true, "net_moment_μB_per_formula_unit": 0.66, "magnetisation_T": 0.1, "site_moments_μB": {"Hf1": -0.07, "Co": 0.82}, "spin_polarisation_at_fermi_level_percent": 47, "with_spin_orbit": {"sizes_of_spin_moments_μB": {"Co": 0.81}, "net_spin_moment_μB_per_formula_unit": 0.66}, "without_it_on_the_same_k_points": {"sizes_of_spin_moments_μB": {"Co": 0.82}, "net_spin_moment_μB_per_formula_unit": 0.65}, "list_of_orders": [{"order": "parallel spins", "energy_meV_per_magnetic_atom": 0}, {"order": "spins opposed in none of the Co–Co pairs at 3.13 Å, half at 5.16 Å and 1/4 at 5.65 Å", "energy_meV_per_magnetic_atom": 6.2}, {"order": "spins opposed in none of the Co–Co pairs at 3.13 Å, none at 5.16 Å and all at 5.65 Å", "energy_meV_per_magnetic_atom": 10.2}, {"order": "spins opposed in none of the Co–Co pairs at 3.13 Å, all at 5.16 Å and half at 5.65 Å", "energy_meV_per_magnetic_atom": 14.1}, {"order": "spins opposed in all of the Co–Co pairs at 3.13 Å, all at 5.16 Å and half at 5.65 Å (0.3 μB on Co)", "energy_meV_per_magnetic_atom": 53}]}, "ground_state": {"method": "r²SCAN", "program": "dft", "energy_above_hull_meV_per_atom": 116}, "notes_on_the_results": {"notes": ["By their coarse meshes of k-points, the list's energies can be several meV off.", "Another structure of this formula, one built by analogy in space group Cmcm, lies 66 meV per atom below the crystal.", "This is the lowest state found from ten collinear starts. The list's distances and energies, per Co, are from rougher runs with fewer k-points, on the structure relaxed from parallel spins. With the two compared states relaxed and with the full k-points, the best other state of short period (spins opposed in none of the pairs at 3.13 Å, none at 5.16 Å and all at 5.65 Å) lies 8.8 meV per Co higher. An order that turns over less often, as with two layers up and two down, or unevenly, as with one spin in four, lies closer to parallel spins, at +5.5 meV per Co with the full k-points, but isn't counted as the best other state. The list leaves out further states, from +45 up."]}}